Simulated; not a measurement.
{"formula": "CaLaC", "space_group": "C2/m", "property": "plasma frequency and Fermi velocity", "method": {"name": "r²SCAN", "program": "The DFT code and BoltzTraP2 26.3.1", "known_error": "In our tests on 28 metals, its plasma frequencies missed the measured ones by 13% in the median and were mostly too high, most of all in the magnets Fe and FeSn, at 1.7 and 2.6 times the measured."}, "notes": ["BoltzTraP2 interpolated the bands from 1170 irreducible k-points. The sums over the Fermi surface are at 300 K, without spin–orbit coupling. The plasma frequency is Drude's, unscreened. All electrons are taken to have one mean free path λ, which isn't calculated. Correlations that make electrons heavier are left out.", "These are the figures of the magnetic order that is given, and can change much with that order."], "values": {"plasma_frequency_eV": 2.12, "rms_fermi_velocity_1e5_m_per_s": 3.03, "resistivity_times_mean_free_path_1e-16_ohm_m2": 36.7, "lowest_plasma_frequency_eV": 1.22, "highest_plasma_frequency_eV": 2.87, "resistivity_times_mean_free_path_along_best_axis_1e-16_ohm_m2": 22.5, "resistivity_times_mean_free_path_along_worst_axis_1e-16_ohm_m2": 84.8}, "structure": {"cell": {"a": 7.491, "b": 3.888, "c": 13.137, "beta": 96.58}, "sites": [["Ca", "4i", 0.1313, 0, 0.3781], ["La", "4i", 0.3863, 0, 0.1146], ["C", "4i", 0.0815, 0, 0.0272]], "relaxed_in": "r²SCAN", "starting_structure": "a calculated one from the Alexandria database"}, "ground_state": {"method": "r²SCAN", "program": "dft", "energy_above_hull_meV_per_atom": null, "magnetic_order": "antiferromagnetic"}, "notes_on_the_results": {"notes": ["The plasma frequency is 2.87 eV at 2° from a, 1.93 along b and 1.22 at 2° from the normal to the ab plane, with a root mean square of 2.12. On their own k-mesh, these sums have 0.59 states per eV and atom at the Fermi level.", "The resistivity times λ is 22.5 × 10⁻¹⁶ Ω m² at 4° from a, 39.1 along b and 84.8 at 4° from the normal to the ab plane, with a harmonic mean of 36.7.", "The remaining notes are on the crystal's structure and ground state.", "Each spin is spread over several atoms or lies between them. The spin density's absolute value adds up to 0.84 μB per formula unit, and the moments within atomic spheres, without their signs, to 0.02. The state that counts as parallel spins has a net moment of 0.56 μB per formula unit, though part of that state's own spin density is opposed, so that its absolute value adds up to 0.90. DFT often gives a metal weak moments that the real one lacks, so this one's may not be real."]}, "run_times": {"this_property": ["r²SCAN single point with band energies (12 atoms, 320 k-points, bands at 64 k-points, spin-polarised): 14 min on 4 vCPUs (Intel Xeon).", "r²SCAN single point with band energies, 7 runs (12 atoms, 320 k-points, spin-polarised): from 2.0 min (bands at 585 k-points) to 7.5 min (bands at 153 k-points) on 16 vCPUs (Intel Xeon), summing to 32 min.", "BoltzTraP2, band interpolation and Boltzmann transport, 4 runs (12 atoms, 14 bands): from 5 s (64 irreducible k-points) to 12 s (1,170 irreducible k-points) on 4 vCPUs (AMD EPYC), summing to 30 s.", "Together these used 9.6 vCPU-hours."]}}